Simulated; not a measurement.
{"material": "amorphous Y₀.₆Al₀.₄O₁.₅ on monolayer MoS₂", "family": "amorphous insulators on monolayer channels", "design": {"channel": "MoS2", "host": "Y", "guest": "Al", "share": 0.4, "nitrogen": 0}, "what": "one cell of amorphous Y₀.₆Al₀.₄O₁.₅", "formula": "Al17Y25O63", "method": "Quenched from the melt with the learned potential PET-MAD, which also gave the vibrations, and relaxed with its cell in r²SCAN (our DFT code). The gap with vibrations is from one snapshot, so its difference from the gap at rest is noisy. A gap is at Γ. It passes over one filled level for every 20 anions, and up to as many empty ones that are spread over fewer than ten atoms. The optical permittivity is from r²SCAN in VASP.", "check_against_measurements": {"summary": "This method failed its check, against 20 barriers for holes by photoemission on MoS₂ and WS₂ of one or more layers. A change of insulator was 1.31 eV off (root mean square), where 0.5 was allowed and predicting no change gives 1.28. The values were 1.0 eV off, and the worst, one each of TiO₂ and ZnO, 2.5 eV. Three changes of channel on silica were 0.95 eV off, against 0.57. Six conduction edges by internal photoemission were from 0.4 eV too low to 1.4 eV too high. These figures are from before hydrogen was tethered to the anions in the melt. The channel's gap, which the barrier for electrons subtracts, is unchecked, as are the density, the permittivity and the bonds.", "properties": {}}, "caveats": ["By our own rule, a cell is partly crystallised if its cations' strongest Bragg peak is over half a perfect crystal's. Glassy ones have 0.15 to 0.4 of it, and some lie between.", "The hybrid's gaps of these glasses can miss those of real films by about 2 eV either way. Silica's is 9.9 eV against a measured 8.9 (Afanas'ev and Stesmans, 2000)."], "quench_ps": 13.8, "partly_crystallised": false, "density_g_cm3": 4.393, "optical_permittivity_zz": 3.42, "gap_ev": {"r2scan": 4.362, "hse06": 5.376, "dielectric_dependent_pbe0": 6.511, "dielectric_dependent_pbe0_with_vibrations": 6.066}, "cations": {"Al": {"anions_around": 4.294, "median_bond_angstrom": 1.782}, "Y": {"anions_around": 6.88, "median_bond_angstrom": 2.318}}, "largest_force_left_ev_angstrom": 0.017, "structure_from_learned_potential": {"lattice_angstrom": [[11.261, 0.0, 0.0], [0.0, 11.261, 0.0], [0.0, 0.0, 11.261]], "sites_fractional": [["O", 0.392, 0.6024, 0.5432], ["Al", 0.2735, 0.8633, 0.2368], ["Y", 0.4252, 0.3851, 0.2302], ["Y", 0.5705, 0.5777, 0.4409], ["Al", 0.3258, 0.4684, 0.4934], ["Al", 0.0728, 0.0547, 0.2031], ["O", 0.3347, 0.4827, 0.0703], ["O", 0.257, 0.4658, 0.3507], ["O", 0.4603, 0.0696, 0.0447], ["O", 0.5171, 0.9879, 0.5172], ["O", 0.2836, 0.2609, 0.1759], ["O", 0.5358, 0.5812, 0.9578], ["Y", 0.3374, 0.8039, 0.5615], ["Y", 0.4483, 0.0204, 0.3456], ["O", 0.8514, 0.7433, 0.5656], ["Y", 0.2261, 0.285, 0.7604], ["Al", 0.4905, 0.1201, 0.8899], ["Y", 0.9885, 0.0112, 0.9311], ["Al", 0.7293, 0.8199, 0.8895], ["Al", 0.6007, 0.0844, 0.6053], ["O", 0.7509, 0.2667, 0.72], ["O", 0.318, 0.4682, 0.8221], ["O", 0.0598, 0.1535, 0.0805], ["O", 0.2036, 0.9798, 0.1563], ["O", 0.2466, 0.712, 0.2326], ["Al", 0.6281, 0.8382, 0.2773], ["Y", 0.8152, 0.3528, 0.3794], ["O", 0.5142, 0.2121, 0.3095], ["O", 0.1429, 0.8645, 0.8891], ["Y", 0.1349, 0.3217, 0.2815], ["O", 0.523, 0.554, 0.2487], ["O", 0.6359, 0.644, 0.6166], ["Y", 0.9649, 0.7027, 0.9208], ["O", 0.5492, 0.0674, 0.7522], ["O", 0.28, 0.9152, 0.3874], ["Y", 0.4195, 0.6578, 0.1262], ["O", 0.7435, 0.0415, 0.5585], ["Y", 0.8926, 0.1216, 0.6646], ["Y", 0.6783, 0.8322, 0.5556], ["O", 0.2274, 0.4113, 0.5964], ["O", 0.9584, 0.9629, 0.7545], ["O", 0.7891, 0.491, 0.248], ["O", 0.0847, 0.1407, 0.3308], ["Y", 0.0094, 0.8346, 0.6174], ["Y", 0.9714, 0.3149, 0.0056], ["O", 0.949, 0.9661, 0.2118], ["O", 0.8838, 0.1713, 0.8891], ["O", 0.0005, 0.6771, 0.7403], ["O", 0.3587, 0.7777, 0.986], ["Y", 0.1367, 0.6218, 0.3633], ["Y", 0.6296, 0.1708, 0.1519], ["O", 0.7877, 0.1997, 0.263], ["O", 0.2203, 0.9449, 0.6482], ["O", 0.093, 0.216, 0.6259], ["Y", 0.154, 0.5718, 0.6922], ["Al", 0.9276, 0.54, 0.1991], ["O", 0.6156, 0.9941, 0.2463], ["Al", 0.4456, 0.9088, 0.0205], ["Y", 0.8603, 0.7962, 0.1886], ["O", 0.4242, 0.8707, 0.1816], ["O", 0.9873, 0.9948, 0.5084], ["O", 0.7085, 0.4376, 0.5224], ["Y", 0.4852, 0.6175, 0.7465], ["O", 0.5697, 0.3596, 0.105], ["O", 0.9847, 0.4535, 0.6612], ["O", 0.5636, 0.4294, 0.7437], ["O", 0.778, 0.6732, 0.8554], ["O", 0.0234, 0.4237, 0.1607], ["O", 0.3363, 0.1685, 0.4617], ["O", 0.9766, 0.6638, 0.2785], ["Al", 0.2318, 0.4831, 0.9548], ["Y", 0.824, 0.5909, 0.6722], ["Al", 0.0162, 0.3424, 0.5565], ["Y", 0.4903, 0.3926, 0.9253], ["O", 0.1375, 0.3607, 0.9211], ["O", 0.3821, 0.9722, 0.8635], ["O", 0.7922, 0.3851, 0.9626], ["O", 0.7698, 0.8595, 0.3522], ["O", 0.1544, 0.7027, 0.5355], ["O", 0.3777, 0.2295, 0.881], ["O", 0.458, 0.4024, 0.4441], ["O", 0.5678, 0.2326, 0.5689], ["O", 0.1682, 0.1036, 0.8558], ["Al", 0.7521, 0.2609, 0.8747], ["Al", 0.2426, 0.7434, 0.8934], ["Al", 0.466, 0.2495, 0.4545], ["Y", 0.1677, 0.0743, 0.4988], ["O", 0.5816, 0.8729, 0.9404], ["O", 0.4848, 0.8107, 0.6856], ["O", 0.2892, 0.7072, 0.7501], ["O", 0.0165, 0.4166, 0.4133], ["O", 0.8572, 0.8633, 0.9809], ["O", 0.8828, 0.6175, 0.0721], ["Al", 0.5401, 0.9118, 0.7866], ["Al", 0.2315, 0.9706, 0.8022], ["O", 0.1539, 0.6185, 0.9364], ["O", 0.5494, 0.7736, 0.399], ["Al", 0.6475, 0.351, 0.6392], ["Y", 0.8482, 0.0429, 0.3767], ["Y", 0.2648, 0.143, 0.0336], ["Y", 0.6897, 0.5411, 0.0813], ["O", 0.8976, 0.2411, 0.5098], ["O", 0.6192, 0.2045, 0.9343], ["O", 0.6695, 0.7416, 0.1598], ["O", 0.6957, 0.8837, 0.7514]]}, "structure_after_r2scan": {"lattice_angstrom": [[10.981, -0.043, 0.182], [-0.043, 11.485, -0.085], [0.182, -0.085, 11.061]], "sites_fractional": [["O", 0.4096, 0.5996, 0.5463], ["Al", 0.2814, 0.8598, 0.2397], ["Y", 0.4236, 0.3898, 0.2287], ["Y", 0.5974, 0.5704, 0.4238], ["Al", 0.3476, 0.4655, 0.497], ["Al", 0.0809, 0.0413, 0.2054], ["O", 0.3286, 0.4889, 0.0794], ["O", 0.267, 0.4682, 0.3588], ["O", 0.4484, 0.0736, 0.0428], ["O", 0.4774, 0.0754, 0.4749], ["O", 0.2854, 0.2473, 0.1898], ["O", 0.5324, 0.5856, 0.9563], ["Y", 0.3558, 0.7969, 0.5279], ["Y", 0.4147, 0.0663, 0.2813], ["O", 0.8663, 0.7401, 0.5496], ["Y", 0.1924, 0.291, 0.7677], ["Al", 0.4851, 0.1238, 0.8812], ["Y", 0.9847, 0.0023, 0.9333], ["Al", 0.7264, 0.8194, 0.8843], ["Al", 0.5847, 0.0974, 0.5854], ["O", 0.7673, 0.2758, 0.723], ["O", 0.2913, 0.4594, 0.8351], ["O", 0.0583, 0.1282, 0.0801], ["O", 0.2239, 0.9821, 0.1621], ["O", 0.2609, 0.7123, 0.2516], ["Al", 0.6012, 0.8602, 0.2699], ["Y", 0.842, 0.3562, 0.3727], ["O", 0.5223, 0.2292, 0.2933], ["O", 0.138, 0.8542, 0.8819], ["Y", 0.1562, 0.3056, 0.3329], ["O", 0.5283, 0.5525, 0.24], ["O", 0.6483, 0.6514, 0.6007], ["Y", 0.9571, 0.6922, 0.9158], ["O", 0.5454, 0.0687, 0.7375], ["O", 0.2826, 0.9275, 0.3848], ["Y", 0.4324, 0.6651, 0.1238], ["O", 0.7259, 0.0371, 0.5445], ["Y", 0.88, 0.0981, 0.6628], ["Y", 0.6924, 0.8329, 0.5435], ["O", 0.2546, 0.403, 0.6054], ["O", 0.9553, 0.9519, 0.7529], ["O", 0.7704, 0.5094, 0.2746], ["O", 0.0745, 0.1282, 0.335], ["Y", 0.0253, 0.8271, 0.6175], ["Y", 0.9532, 0.2891, 0.0613], ["O", 0.9554, 0.9511, 0.2104], ["O", 0.8784, 0.1595, 0.904], ["O", 0.005, 0.6621, 0.7309], ["O", 0.3388, 0.7898, 0.0078], ["Y", 0.1354, 0.6114, 0.3633], ["Y", 0.6426, 0.1843, 0.1362], ["O", 0.8187, 0.2144, 0.2297], ["O", 0.2241, 0.9321, 0.6409], ["O", 0.0839, 0.1993, 0.625], ["Y", 0.1749, 0.5632, 0.6943], ["Al", 0.9155, 0.5449, 0.2082], ["O", 0.6125, 0.0158, 0.2334], ["Al", 0.4374, 0.9147, 0.0157], ["Y", 0.8473, 0.7929, 0.1906], ["O", 0.4392, 0.8758, 0.1856], ["O", 0.9819, 0.9869, 0.5098], ["O", 0.7388, 0.4443, 0.531], ["Y", 0.5034, 0.6317, 0.7391], ["O", 0.5617, 0.3637, 0.0866], ["O", 0.026, 0.4133, 0.713], ["O", 0.5739, 0.4443, 0.7417], ["O", 0.7687, 0.6743, 0.841], ["O", 0.9995, 0.4149, 0.2136], ["O", 0.3037, 0.2132, 0.4323], ["O", 0.9753, 0.6676, 0.2768], ["Al", 0.2126, 0.4779, 0.9764], ["Y", 0.8264, 0.593, 0.6579], ["Al", 0.0003, 0.326, 0.5837], ["Y", 0.4727, 0.4019, 0.9135], ["O", 0.1335, 0.3409, 0.9719], ["O", 0.3842, 0.9677, 0.8578], ["O", 0.7922, 0.3697, 0.986], ["O", 0.7537, 0.8742, 0.3463], ["O", 0.1697, 0.6955, 0.5318], ["O", 0.3722, 0.2315, 0.8708], ["O", 0.4796, 0.4004, 0.4373], ["O", 0.5746, 0.2488, 0.5708], ["O", 0.1642, 0.0922, 0.8498], ["Al", 0.7599, 0.2593, 0.8784], ["Al", 0.2385, 0.7373, 0.9042], ["Al", 0.4672, 0.2407, 0.4513], ["Y", 0.1735, 0.0648, 0.5019], ["O", 0.5738, 0.8683, 0.9319], ["O", 0.4941, 0.8263, 0.6612], ["O", 0.3066, 0.6957, 0.7666], ["O", 0.0218, 0.417, 0.4553], ["O", 0.8522, 0.8517, 0.9817], ["O", 0.8736, 0.6052, 0.0724], ["Al", 0.5416, 0.9178, 0.7766], ["Al", 0.2319, 0.9616, 0.7972], ["O", 0.1436, 0.6164, 0.9527], ["O", 0.5361, 0.7854, 0.4034], ["Al", 0.6618, 0.3564, 0.6412], ["Y", 0.8539, 0.0491, 0.3687], ["Y", 0.2521, 0.1602, 0.0241], ["Y", 0.6805, 0.5287, 0.0826], ["O", 0.8875, 0.2302, 0.5075], ["O", 0.6193, 0.1981, 0.9258], ["O", 0.6516, 0.749, 0.1611], ["O", 0.7038, 0.8898, 0.7468]]}, "run_times": ["r²SCAN and HSE06 on the channel in our DFT code, 2 runs (3 to 12 atoms): 8 to 30 s each on 16 vCPUs (AMD EPYC, Intel Xeon).", "melt, quench and vibrations of the glass with PET-MAD, 6 runs (105 atoms): 1,989 to 2,184 s each on 4 vCPUs (AMD EPYC).", "r²SCAN relaxation of the glass in our DFT code, 6 runs (105 atoms): 94 to 702 s each on 16 vCPUs (AMD EPYC, Intel Xeon).", "levels of the glass in our DFT code, once with HSE06 and twice with dielectric-dependent PBE0, 6 runs (105 atoms): 182 to 399 s each on 16 vCPUs (AMD EPYC, Intel Xeon).", "melt and quench of the film with PET-MAD, 16 runs (132 atoms): 897 to 2,936 s each on 4 vCPUs (AMD EPYC, Intel Xeon).", "relaxation of the sheet on the film with PET-MAD and D3, 16 runs (168 atoms): 402 to 1,343 s each on 4 vCPUs (AMD EPYC).", "r²SCAN+rVV10 relaxation of the stack in our DFT code, 16 runs (168 atoms): 68 to 180 s each on 16 vCPUs (AMD EPYC, Intel Xeon)."]}